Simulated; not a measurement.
{"formula": "Sr2ZnGeSi2", "space_group": "P6_3/mmc", "property": "optical response and colour of a metal", "method": {"name": "r²SCAN", "program": "dft", "known_error": "In our tests on 21 metals, its reflectance near 633 nm missed the measured one by 4 percentage points in the median, but by 19 to 28 in copper, TiN and AuAl₂, and in an earlier test by 38 in VN."}, "notes": ["The spectrum is that of independent particles, without local fields or spin–orbit coupling. The free electrons' damping isn't calculated, but taken as 0.1 eV. The transitions between bands are smeared by 0.1 eV, and their lifetimes, which would smooth peaks and dips, are left out.", "A reflectance is a flat surface's at normal incidence, and the colour is that of its mirror reflection in daylight. They and ε are means over polarisations. The film is free-standing and has that mean ε, and the sunlight is AM1.5G. The sphere is far smaller than the wavelength, and a value for a range is a mean over photon energy. The dip is the lowest clear local minimum from 390 to 750 nm, and its place is only rough.", "The lowest plasmon is taken as the first energy at which ε₁ rises through zero with an ε₂ under 2, or under 5 if that zero is sharp. The strongest peak of energy loss can lie far higher. Over 8 eV ε₁ often grazes zero, so the plasmon can be many eV wide, and another zero could have counted. Its energy hasn't been tested against measurement."], "values": {"unscreened_plasma_energy_of_free_electrons_eV": 3.3, "least_unscreened_plasma_energy_over_polarisations_eV": 1.15, "polarisation_of_plasmon_and_onset": "across c", "lowest_plasmon_eV": 12.83, "interband_onset_eV": null, "reflectance_percent": {"450 nm": 35, "550 nm": 39, "633 nm": 42, "650 nm": 43}, "permittivity_at_633_nm": {"ε1": 6.0, "ε2": 12}, "dip_in_reflectance": {"wavelength_nm": 450, "reflectance_percent": 35}, "interband_ε2": {"0.5 eV": 13, "0.75 eV": 15, "1 eV": 23, "1.25 eV": 11, "1.5 eV": 11, "2 eV": 12, "3 eV": 16, "5 eV": 6.0}, "colour_CIELAB": {"L*": 69, "a*": -1, "b*": 3, "C*": 3}, "sunlight_absorbed_by_an_opaque_piece_percent": 54, "daylight_through_a_10_nm_film_percent": 35, "width_of_hyperbolic_range_eV": 0.04, "absorption_of_a_small_sphere_in_water_um2_per_um3": {"400 to 700 nm": 14, "700 to 1350 nm": 6.4}, "mean_interband_ε2_from_800_to_2500_nm": 15}, "structure": {"cell": {"a": 4.181, "c": 18.853}, "sites": [["Sr", "4e", 0, 0, 0.1276], ["Zn", "2c", "1/3", "2/3", 0.25], ["Ge", "2d", "1/3", "2/3", 0.75], ["Si", "4f", "1/3", "2/3", 0.0165]], "relaxed_in": "r²SCAN", "starting_structure": "a calculated one, made by putting other elements into a structure from the Materials Project or the Crystallography Open Database and relaxing it with the learned potential PET-OMat"}, "ground_state": {"method": "r²SCAN", "program": "dft", "energy_above_hull_meV_per_atom": 43, "magnetic_order": "none"}, "notes_on_the_results": {"notes": ["The free electrons' plasma energy is 3.30 eV (4.0 across c and 1.2 along c). The plasmon is given for light polarised across c, where the crystal conducts best. That polarisation's ε₁ first rises through zero at 0.76 eV, but with an ε₂ of 24 that is too damped to count as a plasmon. The lowest zero that is sharp, or has little loss, is the plasmon at 12.83 eV.", "Up to 8 eV, the mean ε₂ of the transitions between bands has local peaks of 25 at 0.9 eV and 17 at 3.2 eV. For light polarised across c, the ε₂ of the transitions between bands is already over 1 at 0.3 eV, the lowest energy that is looked at, so no onset is given. A clear window, in which it stays under 1 just above the plasmon, is looked for only where the plasmon lies under 5 eV.", "At 633 nm, depending on the polarisation, it reflects 40% across c and 47% along c, a contrast of 7 points.", "Between 0.5 and 5 eV, a small sphere of it in water absorbs with its most prominent peak at 2.64 eV, where its cross-section for each volume is 19 μm² per μm³ and ε is 0.26 + 8.0i for the polarisation that absorbs most. By 5 eV that cross-section has risen further, to 70. The sphere's plasmon needs ε₁ near −3.5 and a small ε₂.", "From 3.33 eV to 5.93 eV, ε₁ is negative for one polarisation and positive for another, and that is the widest of several such stretches. But to count as hyperbolic it has to be larger in size than ε₂ in both, and no such range is 0.05 eV wide. Within that stretch it comes nearest at 5.12 eV, where ε is −4.7 + 5.2i across c and 3.5 + 6.6i along c."]}, "run_times": {"this_property": ["r²SCAN single point with independent-particle optics (12 atoms, 363 k-points, 156 bands, k·p interpolation between the k-points): 2.3 min on 4 vCPUs (AMD EPYC)."]}}